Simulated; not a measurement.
{"formula": "CdZnO2", "space_group": "P3m1", "property": "dielectric response", "method": {"name": "r²SCAN perturbation theory, at 0 K", "program": "dft", "known_error": "In our tests against measurements, in r²SCAN, electronic permittivities of main-group and closed-shell compounds were typically 4% too high (65 crystals), and static ones under 20 were 4% off (85, mostly measured at room temperature)."}, "notes": ["In our tests on crystals that have gaps under 1.5 eV and no Pb or Bi, the electronic permittivity was up to 40% off.", "The indices and the reflectance, at normal incidence, hold well below the gap and above the vibrations, and the polarisability is by Clausius and Mossotti's relation. A single permittivity is a mean over directions, and the single index and the reflectance follow from the mean electronic permittivity. The principal indices are listed lowest first, and the birefringence is their spread.", "Tensors have x along a and y in the plane of a and b, and a Born tensor is that of the atom at its site's listed position, with a row for each direction of the field. An element's sites are numbered in the structure's order.", "The listed frequencies are harmonic, at Γ and transverse, with each degenerate set given once. Stability away from Γ wasn't calculated.", "The static permittivity is for a cell that keeps its shape, so it leaves out any part from a piezoelectric strain.", "The remaining notes are on the crystal's structure and ground state.", "The gap of an oxide of Zn, Cd, In or tetravalent Sn in r²SCAN is often half the real one."], "caution": "Some of these results are doubtful; see the notes after them.", "structure": {"cell": {"a": 3.381, "c": 5.623}, "sites": [["Cd", "1a", 0, 0, 0], ["Zn", "1b", "1/3", "2/3", 0.4928], ["O", "1a", 0, 0, 0.391], ["O", "1b", "1/3", "2/3", 0.8371]], "relaxed_in": "r²SCAN", "starting_structure": "a calculated one from the Materials Project"}, "values": {"static_permittivity": 11.4, "electronic_permittivity": 6.04, "ionic_permittivity": 5.39, "refractive_index": 2.46, "principal_refractive_indices": [2.449, 2.449, 2.476], "birefringence": 0.027, "reflectance_below_the_gap": 0.178, "electronic_polarisability_Å3_per_formula_unit": 8.33, "static_permittivity_tensor": [[11.8, 0, 0], [0, 11.8, 0], [0, 0, 10.8]], "electronic_permittivity_tensor": [[6.0, 0, 0], [0, 6.0, 0], [0, 0, 6.13]], "born_charges_e": [{"site": "Cd", "mean": 2.26, "tensor": [[2.2, 0, 0], [0, 2.2, 0], [0, 0, 2.38]]}, {"site": "Zn", "mean": 2.22, "tensor": [[2.21, 0, 0], [0, 2.21, 0], [0, 0, 2.25]]}, {"site": "O1", "mean": -2.27, "tensor": [[-2.25, 0, 0], [0, -2.25, 0], [0, 0, -2.32]]}, {"site": "O2", "mean": -2.21, "tensor": [[-2.17, 0, 0], [0, -2.17, 0], [0, 0, -2.3]]}], "infrared_active_frequencies_cm-1": [65, 229, 320, 381, 396, 548], "permittivity_that_each_adds": [0.01, 0.02, 3.19, 1.46, 0.65, 0.08], "other_optical_frequencies_cm-1": [], "highest_polar_longitudinal_frequency_cm-1": 571}, "ground_state": {"method": "r²SCAN", "program": "dft", "energy_above_hull_meV_per_atom": 92, "magnetic_order": "none"}, "notes_on_the_results": {"notes": ["The k-mesh may be coarse for the vibrations. It wasn't refined further, since a small error in their forces would change the static permittivity by under 4%.", "The least direct gap is only 0.43 eV in r²SCAN, whose gaps are usually too narrow, so the electronic permittivity and the figures that grow with it may be too large. In our tests r²SCAN's ε∞ was 7% above measurement in GaAs, but 29% in Cu₂O, whose band edge has d states.", "Of the 5.39 that the ions add to the mean permittivity, 3.19 comes from the vibration at 320 cm⁻¹ (kinetic energy 82% O and 17% Zn), 1.46 from that at 381 cm⁻¹ (85% O) and 0.65 from that at 396 cm⁻¹ (90% O). The polar vibrations' mean frequency, weighted by what each adds and taken over inverse squares, is 344 cm⁻¹.", "The lowest optical vibration's kinetic energy is 52% Zn, 36% Cd and 13% O, and the highest one's 96% O.", "The remaining notes are on the crystal's structure and ground state.", "Another structure of this formula, one from Alexandria in space group Pna2_1, lies 51 meV per atom below the crystal."]}, "run_times": {"this_property": ["r²SCAN DFPT Γ-point phonons, permittivity and Born charges with their ground state (4 atoms, 847 k-points, further k-points of its own for the field's response): 98 s on 4 vCPUs (Intel Xeon 6975P-C)."]}}